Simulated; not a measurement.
{"material": "amorphous SiO₂/largely crystalline HfO₂ with an oxide layer of 75% Ac and 25% Mg", "family": "dipole layers between amorphous silica and largely crystalline hafnia", "design": {"dopant": "Mg", "codopant": "Ac", "share": 75}, "added_cations_1e14_per_cm2": {"Ac": 5.44, "Mg": 1.81}, "method": "Learned potentials made this structure. NEP89 quenched the two films, and PET-MAD relaxed them, and then, with every mass set to 25 u, melted the middle of the stack at 5000 K, held it at 3200 K for 4.5 ps, cooled it to 1400 K in 9 ps and then to 100 K, and relaxed it. r²SCAN at 500 eV (PAW, Γ point, dipole correction) then relaxed it for up to 12 steps, towards 0.12 eV/Å. Atoms tagged 0 stayed where the potentials put them, and those tagged 2 moved as one body. The undoped stacks' and crystalline oxides' values were calculated beforehand in the DFT code, with the same PAW files. A threshold shift is the vacuum step of a blank, which is the same stack with a layer of HfO₂, less this stack's.", "check_against_measurements": "This method missed its check: for six elements, differences between mean shifts were 0.32 V off, where 0.25 was allowed and predicting no change gives 0.44. That supports a large change's direction, and not its size. The other quantities are unchecked. No measured shift was compared for Ac.", "limits": "There is no silicon channel, gate metal or fixed charge, and the layer was put at the interface by hand. The potentials have no explicit long-range electrostatics. PET-MAD's energies favour large dipoles more than r²SCAN's do, so it probably exaggerates differences between layers. The slab's free faces can set its gap. The melt's height is fixed by an assumed volume for each oxide, which the added thickness mostly repeats.", "note": "This is one small glass. Its step scatters from glass to glass by 0.6 to 1.2 V, depending on the layer, so only the mean of many is a prediction. A state's shares are as the DFT code divides it among the atoms, and another division would give other shares.", "zero_of_the_shifts": "The blank only adds HfO₂ to HfO₂, which should shift nothing, yet its vacuum step lies 0.26 ± 0.05 V from that of the stack with no layer, for an unknown cause. So the zero of these shifts is unsure by about that much, and those from the blank were mostly more negative than the measured ones.", "threshold_shift_of_all_cells_V": {"mean": -0.437, "standard_error": 0.076, "cells": 127, "mean_from_the_stack_with_no_layer": -0.168}, "r2SCAN": {"vacuum_step_hafnia_less_silica_eV": -1.004, "slab_gap_eV": 3.891, "highest_filled_state_shares": {"O": 0.94, "Si": 0.0, "Hf": 0.03, "Ac": 0.03, "Mg": 0.01}, "lowest_empty_state_shares": {"O": 0.4, "Si": 0.0, "Hf": 0.59, "Ac": 0.0, "Mg": 0.0}, "threshold_shift_V": -0.656, "largest_force_left_eV_per_angstrom": 0.476, "dopants": {"Ac": {"effective_coordination_number": 5.66, "oxygen_bond_angstrom": 2.546, "share_of_its_oxygens_on_Si": 0.45, "share_of_its_oxygens_on_Hf": 0.62}, "Mg": {"effective_coordination_number": 3.94, "oxygen_bond_angstrom": 2.076, "share_of_its_oxygens_on_Si": 0.22, "share_of_its_oxygens_on_Hf": 0.67}}, "Si_O_Si_bridges": 42, "oxygens_on_one_Si": 12, "O_O_bonds": 0}, "structure_from_the_learned_potentials": {"cell_angstrom": [10.5, 10.5, 29.0], "elements": "O O O O O O Si O O O O Si O Si O O O O O O Si Si O O O Si O O Si Si O O Si O O O Si Si O O O Si O Si O Si O O O O O Si Si Si O O Si Si O Si O Si O Si O O O Si O O O Si O Hf Hf O O Hf O Hf Hf O O Hf O O Hf O O O O O Hf Hf Hf O O O O O O Hf O Hf O O O Hf O Hf O Hf Hf Hf O O Hf O O O O O O Hf O O O O O O O O Hf O O O Hf Hf O O Hf Hf O O O O O Ac Mg O O O O Ac Ac Ac Ac O Ac O O Mg O", "tags": "0111001010010010101010111001010000101100101101000110011100100100110111011222112211222222211111112221222212221112211111212111122211211221212221111111111111111111111", "positions_angstrom": [[5.513, 0.102, 5.345], [9.433, 1.022, 9.731], [9.208, 7.709, 12.042], [5.686, 6.838, 10.46], [1.048, 9.253, 6.109], [4.401, 6.578, 8.233], [4.337, 3.307, 9.423], [0.268, 1.223, 5.304], [0.179, 8.132, 14.876], [9.171, 1.807, 7.29], [7.974, 6.078, 5.176], [3.342, 0.666, 14.164], [6.774, 4.021, 6.154], [9.333, 6.546, 7.918], [2.855, 9.651, 14.167], [2.059, 8.61, 8.422], [0.922, 8.259, 10.658], [5.366, 3.629, 8.236], [9.509, 6.654, 9.542], [2.837, 3.448, 8.796], [4.959, 7.697, 9.24], [8.251, 4.642, 5.954], [4.699, 4.326, 10.612], [8.894, 9.105, 9.939], [4.938, 0.756, 14.516], [6.03, 10.327, 8.359], [4.247, 4.987, 6.191], [4.283, 1.868, 10.232], [10.263, 1.562, 8.443], [2.252, 8.903, 9.968], [8.074, 7.434, 7.363], [4.642, 2.486, 5.937], [9.298, 1.867, 5.67], [9.106, 3.44, 5.232], [8.149, 0.237, 11.989], [2.879, 0.58, 5.844], [2.987, 1.285, 11.042], [2.067, 5.343, 12.25], [4.71, 0.629, 7.818], [7.489, 8.835, 5.249], [2.415, 6.7, 15.296], [4.408, 0.924, 6.228], [3.569, 6.089, 12.108], [0.318, 9.364, 15.96], [7.22, 0.104, 7.306], [5.047, 5.659, 11.453], [5.75, 8.758, 8.122], [9.016, 5.047, 7.344], [2.831, 7.26, 6.288], [1.751, 2.351, 10.964], [2.358, 10.438, 10.437], [1.318, 0.357, 6.224], [1.547, 7.996, 7.015], [1.552, 3.526, 9.826], [2.008, 4.071, 13.196], [1.523, 4.908, 10.716], [7.268, 7.373, 5.929], [4.265, 6.544, 6.611], [6.735, 0.203, 9.787], [5.257, 3.793, 6.623], [1.049, 0.831, 7.761], [0.98, 6.686, 14.63], [5.643, 7.14, 5.969], [7.098, 10.354, 5.694], [2.454, 1.709, 15.034], [3.799, 8.397, 10.17], [0.276, 7.023, 7.297], [8.287, 0.047, 10.376], [1.111, 6.475, 12.973], [0.277, 3.054, 8.973], [8.124, 0.929, 5.032], [9.805, 7.91, 10.565], [2.208, 2.021, 19.723], [0.444, 1.906, 23.537], [0.445, 7.161, 23.536], [5.697, 3.059, 23.959], [1.136, 7.602, 19.18], [5.992, 4.639, 16.838], [9.198, 8.31, 23.96], [9.196, 9.746, 22.432], [9.669, 8.446, 18.944], [4.159, 0.998, 17.828], [2.19, 8.308, 23.962], [7.444, 7.162, 23.541], [7.444, 0.656, 21.951], [3.944, 0.656, 21.949], [2.195, 4.495, 22.439], [5.695, 8.31, 23.968], [9.195, 5.868, 23.909], [7.614, 8.628, 19.059], [5.369, 9.315, 16.339], [9.376, 7.181, 20.381], [5.716, 0.789, 16.457], [4.014, 5.419, 19.647], [7.416, 3.591, 19.586], [8.035, 3.35, 17.648], [7.448, 3.383, 22.144], [3.945, 5.908, 21.954], [0.448, 5.899, 21.956], [10.082, 2.895, 15.945], [0.446, 3.373, 22.147], [3.944, 7.158, 23.54], [5.692, 0.618, 23.906], [2.194, 9.743, 22.43], [8.677, 3.398, 13.217], [0.445, 8.623, 22.137], [2.198, 5.866, 23.91], [5.696, 4.499, 22.435], [7.386, 0.588, 17.736], [4.092, 1.042, 19.86], [7.625, 0.996, 15.202], [5.694, 9.747, 22.436], [9.198, 4.497, 22.438], [7.36, 0.272, 19.749], [10.417, 0.278, 15.227], [8.749, 2.006, 19.954], [0.168, 1.418, 19.972], [5.555, 10.037, 20.297], [2.193, 3.055, 23.967], [5.324, 6.289, 16.035], [3.945, 3.381, 22.15], [9.102, 4.579, 20.31], [4.012, 7.237, 18.901], [2.656, 8.623, 18.553], [0.148, 1.154, 18.04], [9.194, 0.616, 23.904], [3.946, 8.63, 22.151], [0.444, 0.649, 21.952], [5.687, 4.554, 20.407], [9.482, 10.104, 20.182], [7.444, 5.909, 21.956], [2.159, 4.948, 20.257], [9.088, 1.225, 16.63], [9.195, 3.058, 23.964], [5.693, 5.868, 23.908], [6.867, 5.542, 18.519], [7.445, 1.912, 23.533], [0.24, 5.709, 19.732], [7.444, 8.63, 22.149], [2.193, 0.614, 23.903], [3.944, 1.908, 23.535], [9.453, 4.737, 16.829], [2.634, 9.92, 20.023], [9.486, 9.316, 16.973], [5.722, 2.897, 15.859], [9.519, 6.542, 17.878], [1.644, 9.25, 16.898], [0.386, 2.469, 13.674], [7.495, 6.758, 20.1], [10.429, 5.524, 15.12], [7.351, 8.005, 14.245], [6.065, 5.294, 12.632], [3.364, 1.201, 12.589], [4.308, 7.825, 14.503], [8.3, 5.86, 13.429], [2.21, 2.762, 17.299], [6.668, 2.281, 13.456], [6.047, 1.979, 19.721], [7.21, 7.803, 16.684], [4.176, 4.312, 17.985], [0.484, 4.364, 18.179], [8.419, 9.163, 13.159], [7.759, 5.31, 15.781]]}, "structure_after_r2SCAN": {"cell_angstrom": [10.5, 10.5, 29.0], "elements": "O O O O O O Si O O O O Si O Si O O O O O O Si Si O O O Si O O Si Si O O Si O O O Si Si O O O Si O Si O Si O O O O O Si Si Si O O Si Si O Si O Si O Si O O O Si O O O Si O Hf Hf O O Hf O Hf Hf O O Hf O O Hf O O O O O Hf Hf Hf O O O O O O Hf O Hf O O O Hf O Hf O Hf Hf Hf O O Hf O O O O O O Hf O O O O O O O O Hf O O O Hf Hf O O Hf Hf O O O O O Ac Mg O O O O Ac Ac Ac Ac O Ac O O Mg O", "tags": "0111001010010010101010111001010000101100101101000110011100100100110111011222112211222222211111112221222212221112211111212111122211211221212221111111111111111111111", "positions_angstrom": [[5.513, 0.102, 5.345], [9.436, 1.001, 9.713], [9.237, 7.764, 12.045], [5.79, 6.823, 10.349], [1.048, 9.253, 6.109], [4.401, 6.578, 8.233], [4.344, 3.294, 9.413], [0.268, 1.223, 5.304], [0.308, 7.734, 14.744], [9.171, 1.807, 7.29], [7.974, 6.078, 5.176], [3.533, 0.208, 13.913], [6.774, 4.021, 6.154], [9.333, 6.546, 7.918], [3.026, 9.209, 13.781], [2.059, 8.61, 8.422], [0.956, 8.18, 10.654], [5.366, 3.629, 8.236], [9.514, 6.616, 9.539], [2.837, 3.448, 8.796], [4.987, 7.697, 9.221], [8.251, 4.642, 5.954], [4.835, 4.258, 10.596], [8.977, 9.064, 9.819], [5.163, 0.146, 14.23], [6.03, 10.327, 8.359], [4.247, 4.987, 6.191], [4.317, 1.82, 10.132], [10.263, 1.562, 8.443], [2.268, 8.837, 9.974], [8.074, 7.434, 7.363], [4.642, 2.486, 5.937], [9.298, 1.867, 5.67], [9.106, 3.44, 5.232], [8.226, 0.108, 11.941], [2.879, 0.58, 5.844], [3.048, 1.194, 10.941], [2.246, 5.214, 12.134], [4.71, 0.629, 7.818], [7.489, 8.835, 5.249], [2.643, 6.447, 15.204], [4.408, 0.924, 6.228], [3.672, 6.069, 11.927], [0.528, 9.07, 15.65], [7.22, 0.104, 7.306], [5.171, 5.648, 11.346], [5.75, 8.758, 8.122], [9.016, 5.047, 7.344], [2.831, 7.26, 6.288], [1.802, 2.257, 10.884], [2.345, 10.392, 10.343], [1.318, 0.357, 6.224], [1.547, 7.996, 7.015], [1.556, 3.474, 9.802], [2.362, 3.905, 12.999], [1.559, 4.853, 10.653], [7.268, 7.373, 5.929], [4.265, 6.544, 6.611], [6.768, 0.158, 9.779], [5.257, 3.793, 6.623], [1.049, 0.831, 7.761], [1.205, 6.367, 14.531], [5.643, 7.14, 5.969], [7.098, 10.354, 5.694], [2.733, 1.244, 14.861], [3.827, 8.366, 10.16], [0.276, 7.023, 7.297], [8.338, -0.043, 10.34], [1.253, 6.266, 12.87], [0.264, 3.051, 8.96], [8.124, 0.929, 5.032], [9.827, 7.886, 10.57], [2.633, 1.424, 19.448], [0.965, 1.367, 23.187], [0.966, 6.622, 23.185], [6.218, 2.52, 23.608], [1.753, 7.009, 18.595], [6.314, 4.126, 16.532], [9.719, 7.772, 23.61], [9.716, 9.207, 22.081], [10.31, 7.954, 18.412], [4.564, 0.802, 17.496], [2.71, 7.77, 23.611], [7.965, 6.623, 23.19], [7.965, 0.118, 21.6], [4.465, 0.118, 21.598], [2.716, 3.956, 22.088], [6.216, 7.771, 23.617], [9.716, 5.329, 23.558], [8.179, 8.133, 18.834], [5.08, 8.811, 16.486], [10.055, 6.753, 19.968], [5.913, 0.289, 16.139], [4.527, 4.944, 19.362], [7.87, 3.026, 19.266], [8.396, 2.701, 17.311], [7.969, 2.844, 21.794], [4.465, 5.369, 21.603], [0.968, 5.36, 21.605], [10.313, 2.521, 15.646], [0.967, 2.835, 21.796], [4.465, 6.62, 23.189], [6.212, 0.08, 23.555], [2.714, 9.205, 22.08], [8.889, 3.216, 12.933], [0.965, 8.084, 21.787], [2.718, 5.327, 23.56], [6.217, 3.96, 22.084], [7.57, 0.016, 17.375], [4.554, 0.502, 19.495], [7.904, 0.435, 14.821], [6.215, 9.208, 22.086], [9.719, 3.958, 22.087], [7.851, -0.303, 19.396], [10.61, -0.096, 14.804], [9.192, 1.48, 19.651], [0.599, 0.878, 19.599], [6.076, 9.5, 19.972], [2.713, 2.517, 23.616], [5.561, 5.753, 15.807], [4.466, 2.843, 21.799], [9.57, 4.14, 19.95], [4.589, 6.684, 18.517], [3.327, 8.104, 17.85], [0.48, 0.84, 17.659], [9.714, 0.077, 23.554], [4.466, 8.091, 21.8], [0.965, 0.111, 21.602], [6.208, 4.068, 20.076], [10.055, 9.584, 19.786], [7.964, 5.37, 21.606], [2.673, 4.402, 19.931], [9.315, 0.848, 16.342], [9.716, 2.519, 23.613], [6.214, 5.329, 23.558], [7.438, 4.944, 18.141], [7.966, 1.374, 23.183], [0.848, 5.268, 19.408], [7.965, 8.092, 21.799], [2.714, 0.075, 23.552], [4.464, 1.37, 23.184], [9.7, 4.34, 16.553], [3.344, 9.308, 19.381], [9.706, 9.104, 16.689], [6.036, 2.358, 15.552], [9.783, 6.269, 17.384], [1.783, 8.922, 16.674], [0.623, 2.271, 13.445], [8.24, 6.133, 19.726], [10.727, 5.107, 14.912], [7.418, 7.81, 14.309], [6.167, 5.436, 12.561], [3.517, 0.995, 12.44], [4.627, 7.413, 14.214], [8.544, 5.725, 13.267], [2.568, 2.36, 17.045], [6.926, 1.996, 13.21], [6.515, 1.453, 19.441], [7.293, 7.362, 16.694], [4.63, 3.795, 17.751], [0.831, 4.029, 17.814], [8.464, 9.25, 13.475], [8.017, 4.829, 15.474]]}, "run_times": ["melt and quench of 2 cells with the learned potential PET-MAD, 64 runs (163 atoms): 2,132 to 4,833 s each on 4 vCPUs (AMD EPYC, Intel Xeon).", "r²SCAN relaxation, 127 runs (163 atoms): 269 to 2,180 s each on 16 vCPUs (AMD EPYC, Intel Xeon).", "HSE06 single point, 4 runs (163 atoms): 701 to 1,604 s each on 16 vCPUs (AMD EPYC, Intel Xeon)."]}